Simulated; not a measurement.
{"fragment": "CH3CHCH", "formula": "C3H5", "face": "Ru(0001)", "about": "Part of a network of reactions for the thermal atomic layer deposition of Ru on itself. The slab was cut from the crystal at rev-vdW-DF2's lattice (a = 2.711, c = 4.276 Å), and is 6.4 Å thick, with its lowest 50% of atoms held. In rev-vdW-DF2's tests of this slab with Cl, CO and an adatom, a finer k-mesh than the energies' moved an energy of adsorption by up to 0.01 eV (0.5%), a wider cell (where the site was the same) by 0.01 eV (0.6%), and more held layers by 0.07 eV (3.3%), where the percentages are of those energies' mean size.", "method": "Plane-wave PAW DFT. rev-vdW-DF2 made the structures and vibrations, from starts that learned potentials proposed, and r²SCAN+rVV10, optB88-vdW and RPBE are single points on those structures. optB88-vdW is close kin to rev-vdW-DF2, so their agreement shows little, and RPBE has no dispersion, so it binds large fragments too weakly. A star marks what is adsorbed. Each fragment is alone in its cell on a clean face, where a film that grows is crowded and rough. Energies are electronic, with no zero-point energy unless they say so. The slab is Ru64, with its lowest 32 atoms held, in a cell of 1.02 nm² by 25 Å, with a dipole correction. Its k-mesh is 2×2 shifted for structures and 3×3 shifted for energies, which are extrapolated from a Gaussian smearing of 0.2 eV. Each energy had a search for lower electronic states. rev-vdW-DF2's also tested for a magnet, and the other methods have spin only where it found one. Free molecules and solids were relaxed in rev-vdW-DF2 too, in cells and meshes of their own, and each method has one cutoff for them and the slab. Atoms count as bonded within 1.22 times the sum of their covalent radii plus 0.1 Å, and hollows of different stacking aren't told apart. Wavenumbers are with the slab held still, so by the reduced mass the stretch of a bond to one of its atoms is too low, by up to about half where that atom is much the lighter.", "search": "The learned potential PET-MAD relaxed 48 starts, which were made by docking it at random sites. It then tried 32 changes to the lowest. Another learned potential relaxed 96 more starts. DFT relaxed 4 of the proposed structures.", "known_errors": ["Against 9 binding energies of H, O and small molecules on Ru, Rh and Ir, derived from measurements, the mean absolute error was 0.33 eV (29% of the mean size) in rev-vdW-DF2, 0.49 (43%) in r²SCAN+rVV10, 0.33 (29%) in optB88-vdW and 0.29 (25%) in RPBE. In rev-vdW-DF2, all of them were too strong. RPBE's error is mostly that of NH₃ and two alkanes, which it binds too weakly or not at all. In rev-vdW-DF2, 7 differences between them of over 0.2 eV (0.61 on average) were 25% off, and 100% had the right sign. So rev-vdW-DF2 missed our pass mark (0.2 eV and 25%, with differences under 50% off and 85% right in sign). Trends between faces are barely tested. No measured case had a halogen, a precursor or a large ligand, or was on Mo or a compound.", "A random 75 early fragments were searched again, about three times as hard and from another seed. In rev-vdW-DF2 that found a state over 0.1 eV lower (3% of a mean formation energy) in 6 of them, by at most 0.8 eV. The larger ones among them had had about 50 to 65 starts on PET-MAD, where later ones have 112."], "formation_energy_eV": {"reaction": "3 CH4(g) → CH3CHCH* + 3.5 H2(g)", "rev-vdW-DF2": 1.63, "r²SCAN+rVV10": 1.76, "optB88-vdW": 1.73, "RPBE": 2.8, "range": "1.17 eV, 59% of their mean size (0.13 eV without RPBE)", "signs": "agree"}, "in_rev-vdW-DF2": {"bonded": "C to 3 Ru; H to 1 Ru; C to 1 Ru", "bonds_to_the_slab_Å": {"C1–Ru(s)": [2.05, 2.15, 2.19], "H2–Ru(s)": [1.87], "C3–Ru(s)": [2.25]}, "own_bonds_Å": {"C1–H2": 1.2, "C1–C3": 1.43, "C3–H4": 1.1, "C3–C5": 1.51, "C5–H6": 1.1, "C5–H7": 1.1, "C5–H8": 1.1}, "bader_charge_e": -0.41, "bader_charges_e": {"C1": -0.43, "H2": 0.0, "C3": -0.09, "H4": 0.04, "C5": 0.03, "H6": 0.0, "H7": 0.02, "H8": 0.01}, "work_function_eV": {"clean": 5.3, "with_it": 4.79}, "d_band_centre_of_the_bonded_atoms_when_clean_eV": -1.46, "largest_move_of_a_slab_atom_Å": 0.1, "wavenumbers_cm-1": "71 117 197 242 270 331 410 567 715 781 900 994 1039 1180 1289 1334 1350 1412 1429 2048 2909 2967 2995 3006", "poses_and_their_eV_above_it_on_the_structures_mesh": [["C to 3 Ru; H to 1 Ru; C to 1 Ru", 0.0], ["C to 3 Ru; H to 1 Ru; C to 1 Ru", 0.02], ["C to 3 Ru; H to 1 Ru; C to 1 Ru", 0.09], ["C to 2 Ru (×2); H to 1 Ru", 0.13]], "structure_Å": "C1 0.00 0.00 1.45; H2 -0.06 1.14 1.82; C3 0.95 -0.71 2.24; H4 0.69 -1.74 2.52; C5 1.89 -0.03 3.20; H6 2.14 0.99 2.87; H7 2.82 -0.60 3.31; H8 1.42 0.04 4.21; Ru(s) 1.46 -0.74 0.05; Ru(s) 0.08 1.66 0.03; Ru(s) -1.33 -0.75 0.08"}, "run_times": ["a search for a fragment's poses with the learned potential PET-MAD (72 atoms): 148 s on 16 vCPUs (AMD EPYC).", "relaxations with a learned potential, and not DFT (72 atoms): 9 s on one shared H100.", "rev-vdW-DF2 relaxation of a slab, 5 runs (64 to 72 atoms): 29 to 114 s each on 16 vCPUs (AMD EPYC).", "rev-vdW-DF2 single point on a slab, with a search for lower electronic states, 3 runs (64 to 72 atoms): 18 to 319 s each on 16 vCPUs (AMD EPYC).", "r²SCAN+rVV10 single point on a slab, with a search for lower electronic states, 2 runs (64 to 72 atoms): 115 to 155 s each on 16 vCPUs (AMD EPYC).", "optB88-vdW single point on a slab, with a search for lower electronic states, 2 runs (64 to 72 atoms): 35 to 58 s each on 16 vCPUs (AMD EPYC).", "RPBE single point on a slab, with a search for lower electronic states, 2 runs (64 to 72 atoms): 31 to 37 s each on 16 vCPUs (AMD EPYC).", "rev-vdW-DF2 force constants of an adsorbate by finite differences in the DFT code, 2 runs (72 atoms): 278 to 306 s each on 16 vCPUs (AMD EPYC)."]}